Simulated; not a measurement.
{"formula": "BiCuOSe", "space_group": "P4/nmm", "property": "sound speeds, the Debye temperature, and rough estimates of the thermal conductivity", "method": {"name": "Christoffel's equation for sound, starting from the crystal as relaxed in revPBE", "program": "dft", "run_in": "revPBE", "by_quantity": ["Debye temperature, longitudinal speed of sound, transverse speed of sound: revPBE, from the elastic constants"], "in_general": "The elastic constants, from strained cells in the ground state's own method, give the speeds and the Debye temperature. Cahill's model gives the conductivity of a glass, and Slack's formula a rough one for the crystal, with no scattering calculated and the anharmonicity guessed from Poisson's ratio. In our test on 51 measured crystals, with r²SCAN's elastic constants, Slack's was typically off by a factor of 2.6, either way. The ground state's own program gives the stresses. Our own scripts fit the elastic constants to them, and apply the published formulas."}, "structure": {"origin_choice": 2, "cell": {"a": 3.979, "c": 9.205}, "sites": [["Bi", "2c", 0.25, 0.25, 0.3617], ["Cu", "2a", 0.75, 0.25, 0], ["O", "2b", 0.75, 0.25, 0.5], ["Se", "2c", 0.25, 0.25, 0.8277]], "relaxed_in": "revPBE", "starting_structure": "a calculated one from the Materials Project"}, "values": {"longitudinal_sound_speed_of_a_polycrystal_in_km/s": 3.52, "shear_sound_speed_of_a_polycrystal_in_km/s": 1.76, "Debye_mean_of_the_sound_speeds_in_km/s": 1.95, "highest_sound_speed_in_any_direction_in_km/s": 3.89, "lowest_sound_speed_in_any_direction_in_km/s": 1.47, "acoustic_impedance_of_a_polycrystal_in_MRayl": 29.4, "Debye_temperature_from_the_elastic_constants_in_K": 220, "least_lattice_thermal_conductivity_at_300_K_by_Cahill's_model_in_W/(m_K)": 0.54, "lattice_thermal_conductivity_at_300_K_by_Slack's_formula_in_W/(m_K)": 1.6}, "notes_on_the_results": {"notes": ["Sound, from the elastic constants by the DFT code's revPBE: in a polycrystal 3.52 km/s lengthwise and 1.76 in shear, from a bulk modulus of 68.9 GPa, a shear modulus of 25.9 GPa and a density of 8.37 g/cm³. Its acoustic impedance is 29.4 MRayl.", "The three waves' speeds in km/s are 3.89, 2.08 and 1.47 along a; 3.19, 1.47 and 1.47 along c. Over all directions they range from 1.47 to 3.89.", "Debye temperature: 220 K, from a mean speed of 1.95 km/s, which is over the single crystal's directions and weights the slowest waves most.", "Cahill's model gives 0.54 W/(m K) at 300 K for the conductivity that its lattice would have as a glass, which is roughly the least that it could have.", "Slack's formula gives 1.6 W/(m K) at 300 K, for 8 atoms in the primitive cell and a Grüneisen parameter of 2.00, which is only guessed from Poisson's ratio, 0.33. No scattering of phonons was calculated."]}, "run_times": {"this_calculation": ["revPBE relaxation in a fixed cell for the elastic constants, 5 runs (8 atoms, 2,312 k-points): from 31 s (3 steps) to 2.5 min (6 steps) on 16 vCPUs, summing to 6.8 min.", "revPBE single point for the elastic constants (8 atoms, 2,312 k-points): 18 s on 4 vCPUs (AMD EPYC).", "Together these used 1.8 vCPU-hours."]}}